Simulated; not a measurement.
{"formula": "Ca2ErRuO6", "space_group": "P2_1/c", "property": "Bader charges", "method": {"name": "r²SCAN, with Bader's analysis of the density", "program": "our DFT code", "known_error": "In our tests on ten compounds of lanthanides with 4f in the core, our DFT code's charge on the lanthanide was 0.03 to 0.08 e higher than VASP's, and no other element's differed by more."}, "notes": ["A Bader charge is not an oxidation state: in a salt it's usually smaller, and in an alloy it also counts how the atoms share the space.", "Our own script averages the atoms' charges, and gives any maximum of the density on a bond between two like atoms of a non-metal or metalloid to those atoms.", "The remaining notes are on the crystal's structure and ground state.", "Er is calculated as trivalent, with its 4f electrons held in the core, so their moment and levels are left out. Its PAW file is pslibrary's, regenerated with an added f projector that was set by agreement with VASP.", "r²SCAN can choose the wrong magnetic order, or give one to a crystal that really has none."], "caution": "The crystal's structure or ground state is in some doubt; see the notes after the results.", "structure": {"cell": {"a": 5.522, "b": 5.736, "c": 9.628, "beta": 124.53}, "sites": [["Ca", "4e", 0.2652, 0.0566, 0.749], ["Er", "2a", 0, 0, 0], ["Ru", "2d", 0.5, 0, 0.5], ["O", "4e", 0.1601, 0.041, 0.2667], ["O", "4e", 0.2675, 0.6871, 0.0531], ["O", "4e", 0.3786, 0.2166, 0.0598]], "relaxed_in": "r²SCAN", "starting_structure": "a calculated one from the Alexandria database"}, "values": {"mean_charges_e": {"Ca": 1.6, "Er": 2.15, "Ru": 2.16, "O": -1.25}, "mean_basin_volumes_Å3": {"Ca": 11.8, "Er": 12.2, "Ru": 9.7, "O": 13.4}}, "ground_state": {"method": "r²SCAN", "program": "our DFT code", "energy_above_hull_meV_per_atom": 0, "magnetic_order_without_4f_moments": "antiferromagnetic"}, "notes_on_the_results": {"notes": ["The remaining notes are on the crystal's structure and ground state.", "Learned potentials relaxed some other structures of this formula and put them higher, and DFT didn't calculate them, so one may still be lower.", "Without a U, the gap in r²SCAN of a compound with moments on an open d shell can be several times too narrow.", "The ground state leaves out spin–orbit coupling, which is strong on Ru, and can change or remove the moments, and with them the order and any gap."]}, "run_times": {"this_property": ["Our DFT code, r²SCAN single point with Bader charges (20 atoms, 150 k-points, spin-polarised): 23 s on 16 vCPUs (AMD EPYC)."]}}